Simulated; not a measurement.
{"formula": "CaNi3(CO3)4", "space_group": "R32", "property": "piezoelectric response", "method": {"name": "r²SCAN+U (U = 2.4 eV on Ni), from the Berry phases and stresses of strained cells, the Born charges and the vibrations at Γ, at 0 K, with those charges from Berry phases, and with the electronic permittivity in HSE06, in its magnetic order and averaged over that order's domains", "program": "dft", "known_error": "In our tests of r²SCAN on three crystals like wurtzite, d₃₃ was 2 to 20% from the measured one, and a soft crystal's coefficients, or those whose electrons' and atoms' parts largely cancel, can be much further off; none of those tests was on a magnet."}, "notes": ["Perturbation theory here doesn't take r²SCAN with spin, so the electronic permittivity, on which k² and g rest in part, is HSE06's. In our tests HSE06's electronic permittivity was 5% below the measured one in MnO, and 7 to 25% below PBEsol+U's in four oxides.", "The coefficients are the independent ones of one structural domain, in Voigt's notation, with x along a and y in the plane of a and b. e is for a held strain, and d for a free crystal. Both change sign in the inverted crystal.", "The remaining notes are on the crystal's structure and ground state.", "In our tests on oxides of divalent Mn or Ni, the gap in r²SCAN with a U was mostly too narrow, by up to 1.8 eV.", "r²SCAN+U can choose the wrong magnetic order, or give one to a crystal that really has none."], "caution": "The crystal's structure or ground state is in some doubt; see the notes after the results.", "values": {"largest_longitudinal_e_C_per_m2": 0.41, "largest_longitudinal_d_pC_per_N": 5.2, "largest_shear_d_pC_per_N": 12.6, "size_of_hydrostatic_d_pC_per_N": 0.0, "largest_longitudinal_g_mV_m_per_N": 70.2, "largest_thickness_coupling_k2_percent": 1.0, "largest_shear_thickness_coupling_k2_percent": 5.0, "largest_clamped_film_e31f_C_per_m2": 0.68, "largest_harvesting_figure_GPa": 6.6, "e_C_per_m2": {"e11": 0.41, "e14": -0.15}, "d_pC_per_N": {"d11": 5.2, "d14": -10.3}, "elastic_constants_GPa": {"C11": 250, "C12": 123, "C13": 80.2, "C33": 150, "C44": 39.9, "C14": 24.8}}, "structure": {"cell": {"a": 9.466, "c": 7.713}, "sites": [["Ca", "3a", 0, 0, 0], ["Ni", "9d", 0.5435, 0, 0], ["C", "3b", 0, 0, 0.5], ["C", "9e", 0.4547, 0, 0.5], ["O", "9e", 0.5913, 0, 0.5], ["O", "9e", 0.8643, 0, 0.5], ["O", "18f", 0.0109, 0.2078, 0.1823]], "relaxed_in": "r²SCAN+U (U = 2.4 eV on Ni)", "starting_structure": "a calculated one from the Open Quantum Materials Database"}, "ground_state": {"method": "r²SCAN+U", "program": "dft", "energy_above_hull_meV_per_atom": 22, "magnetic_order": "ferrimagnetic", "kind_of_order_is_decided_in_this_method": false}, "notes_on_the_results": {"notes": ["The longitudinal e is largest in size along a, at +0.41 C/m². Of that, −0.26 comes from the electrons with the atoms held, and +0.67 from the atoms' shifts.", "A plate's most nearly longitudinal thickness vibration has a coupling k² of up to 1.0%, with the plate's normal along a. Along it, the static permittivity with the cell held is 7.8, and the stiffness against stretching is 250 GPa. A shear thickness vibration's k² is up to 5.0%, with the normal along (x, y, z) = (0.00, −0.92, 0.39). Its motion is along (x, y, z) = (1.00, 0.00, 0.00), with an e of 0.40 C/m² in size and a stiffness at zero field of 41.8 GPa. The static permittivity along that normal is 8.2.", "In a film that its substrate holds in the plane, the transverse coefficient e₃₁,f, which is the charge on its faces for a stretch in the plane, is up to 0.68 C/m² in size, with the film's normal along a. With that normal, e₃₁,f is −0.68 C/m² for a stretch along (x, y, z) = (0.00, 0.94, 0.33), against −0.06 for one across that. Of the −0.68, +0.39 comes from the electrons with the atoms held, and −1.07 from the atoms' shifts, to which the vibration at 112 cm⁻¹ (40% O, 38% Ca and 21% Ni, by kinetic energy) gives −0.54. The harvesting figure e₃₁,f²/ε is up to 6.6 GPa, with the normal along a, where the film's relative permittivity is 7.8.", "In size, the largest longitudinal d is 5.2 pC/N, along a. The largest voltage coefficient g of a plate with electrodes on its faces, which is d over the free crystal's permittivity, both along its normal, is 70.2 mV m/N, along a. The largest shear coefficient of any cut is 12.6 pC/N in size, with the field along (x, y, z) = (0.00, −0.93, 0.38), and the shear in a plane that contains the field. The crystal isn't polar, so an equal pressure on all sides gives no polarisation.", "For comparison, the crystal was relaxed again and calculated wholly in PBEsol, with a U of 6.2 eV on Ni. Its volume there is 0.2% smaller. Its gap on the k-mesh is then 3.41 eV. That gives a largest longitudinal e of 0.39 C/m² and d of 5.0 pC/N. That relaxation, and any run in PBEsol with phonons or Berry phases, count in this record's times, but not in its values.", "The remaining notes are on the crystal's structure and ground state.", "The magnetic order is undecided, since the lowest states are too close to rank with confidence.", "The gap depends on the order: in r²SCAN+U and on the same k-points, another state, with opposed spins and no net moment, has a gap that is 0.20 eV wider."]}, "run_times": {"this_property": ["r²SCAN+U finite-difference Γ-point phonons with their ground state (20 atoms, 54 k-points, spin-polarised): 7.4 min on 16 vCPUs (AMD EPYC).", "r²SCAN+U single point with Berry-phase polarisation, 6 runs (20 atoms, 4×4×4 k-mesh, spin-polarised): 36 to 68 s each on 4 vCPUs (AMD EPYC), summing to 5.1 min.", "r²SCAN+U single point with Berry-phase polarisation, 64 runs (20 atoms, 4×4×4 k-mesh, spin-polarised): 13 to 26 s each on 16 vCPUs (AMD EPYC), summing to 19 min.", "HSE06 single point (20 atoms, 3×3×3 k-mesh, spin-polarised): 37 s on 16 vCPUs (AMD EPYC).", "HSE06 DFPT permittivity and Born charges with their ground state (20 atoms, 3×3×3 k-mesh, further k-points of its own for the field's response, spin-polarised): 2.9 min on 32 vCPUs (AMD EPYC).", "PBEsol+U single point (20 atoms, 54 k-points, spin-polarised): 23 s on 4 vCPUs (AMD EPYC).", "PBEsol+U single point (20 atoms, 200 k-points, spin-polarised): 23 s on 16 vCPUs (AMD EPYC).", "PBEsol+U relaxation (20 atoms, 54 k-points, spin-polarised, 5 steps): 13 s on 16 vCPUs (AMD EPYC).", "PBEsol+U single point with band energies, 3 runs (20 atoms, 200 k-points, spin-polarised): from 24 s (bands at 33 k-points) to 35 s (bands at 116 k-points) on 16 vCPUs (AMD EPYC), summing to 86 s.", "PBEsol+U DFPT Γ-point phonons, permittivity and Born charges with their ground state (20 atoms, 48 k-points, further k-points of its own for the field's response, spin-polarised): 1.9 min on 16 vCPUs (AMD EPYC).", "PBEsol+U single point with Berry-phase polarisation, 9 runs (20 atoms, 4×4×4 k-mesh, spin-polarised): 24 to 40 s each on 4 vCPUs (AMD EPYC), summing to 4.7 min.", "Together these used 10 vCPU-hours."]}}